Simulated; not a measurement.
{"formula": "BaLa2ZnS5", "space_group": "I4/mcm", "property": "vacancy", "of": {"defect": "La vacancy", "charge": 0}, "method": {"name": "r²SCAN supercell, relaxed in a fixed cell", "program": "dft", "known_error": "In 25 pure metals the vacancy's energy was 0.3 eV from the measured one on average and up to 1.1 eV off, and five vacancies other than O's in compounds with a gap were 0.2 to 1.1 eV too low; no alloy or metallic compound was checked, and of magnetic compounds only two oxides, whose O vacancies were 0.3 and 0.9 eV too high."}, "notes": ["It is in a supercell of 72 atoms that repeats every 11.3 Å.", "In the compound the chemical potential of La is at most its element's, and wherever it is lower, the vacancy costs less by as much.", "Only the neutral defect was calculated, though in a crystal with a gap a charged one may cost less.", "The remaining notes are on the crystal's structure and ground state.", "The gap in r²SCAN is typically 20 to 30% too narrow, by our tests."], "structure": {"cell": {"a": 8.009, "c": 13.671}, "sites": [["Ba", "4a", 0, 0, 0.25], ["La", "8h", 0.1632, 0.6632, 0], ["Zn", "4b", 0, 0.5, 0.25], ["S", "4c", 0, 0, 0], ["S", "16l", 0.1495, 0.6495, 0.3633]], "relaxed_in": "r²SCAN", "starting_structure": "a measured one from the Crystallography Open Database"}, "values": {"formation_energy_with_its_atom_put_in_its_element_eV": 8.52, "the_same_with_no_atom_moved_eV": 10.03, "element_as": "double hcp La (space group P6_3/mmc)", "change_of_net_moment_muB": 1.0}, "ground_state": {"method": "r²SCAN", "program": "dft", "energy_above_hull_meV_per_atom": 0, "magnetic_order": "none"}, "notes_on_the_results": {"notes": ["Relaxing moves the nearest atoms: 8 S by between 1.52 Å inwards and 0.29 Å outwards. That counts only the distance from the site, and the whole move is up to 2.28 Å. The distances that shorten by 0.4 Å or more, to under 3.6 Å, are 1 S–S from 3.58 to 2.06 Å, 1 La–S from 5.47 to 3.17 Å, 1 S–S from 3.58 to 2.91 Å and 1 S–Zn from 5.26 to 3.56 Å.", "The crystal's gap in r²SCAN is 1.86 eV, and the vacancy leaves 1.0 empty states in it, about 0.6 eV above the valence band.", "A learned potential (PET-OMat) gave DFT its first guess. It also pushed the atoms around this vacancy to look for other minima, and the lowest that it reached in that way led DFT to the form that counts. Such a search can miss a still lower one. Seven further starting structures for DFT had a new bond between two of the vacancy's anions, or one anion moved into the empty site. Those gave no clearly lower form. Also relaxed: the same site from a starting structure with bonded anions, 0.15 eV higher (its largest move is S's 1.09 Å and its shortest new contact is S–S at 2.00 Å); the same site from its first guess, 0.46 eV higher (its largest move is La's 0.28 Å); the same site from a starting structure with an anion in the empty site, 0.48 eV higher (its largest move is S's 1.13 Å and its shortest new contact is S–S at 2.03 Å); the same site from a starting structure with bonded anions, 1.23 eV higher."]}, "run_times": {"this_property": ["The learned potential PET-OMat, relaxations of a supercell with a vacancy (71 atoms, 1 defect position): 69 s on 16 vCPUs (AMD EPYC).", "r²SCAN relaxation in a fixed cell, 19 runs (4 k-points): from 27 s (71 atoms, 5 steps) to 2.2 min (71 atoms, spin-polarised, 11 steps) on 16 vCPUs (AMD EPYC), summing to 22 min.", "r²SCAN single point, 21 runs (71 atoms, spin-polarised): from 31 s (4 k-points) to 59 s (8 k-points) on 16 vCPUs (AMD EPYC), summing to 13 min.", "r²SCAN single point, 2 runs (18 atoms): 10 s (16 k-points) and 11 s (32 k-points) on 4 vCPUs (AMD EPYC).", "Together these used 9.8 vCPU-hours.", "Its runs, timed or not, include those on the perfect crystal, but not any shared ones behind its element's energy."]}}